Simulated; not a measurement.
{"formula": "Fe3CoGa", "space_group": "Cm", "property": "magnetic ground state among collinear orders", "method": {"name": "r²SCAN", "program": "dft", "known_error": "On metals of V to Ni other than oxides and halides in our tests, it told rightly whether a magnet has a net moment or is an antiferromagnet in 82 of 96, made strong magnets' net moments 14% too large on average, and gave moments to 13 of 22 that have no magnetic order. Its competing phases and elements may have used one too. Put on one zero, their energies agreed within 0.13 meV per atom in nine of ten, but about one magnetic run in fifty ended in another state."}, "notes": ["The moments are spins alone, and a site's is that within a sphere whose radius is about 0.4 of its atom's shortest bond.", "A label such as Fe1 counts that element's sites, in the structure's order.", "Moments that are too large can reverse the polarisation's sign, as they do in iron.", "r²SCAN puts the magnetic metals Cr, Fe and Co too low in energy beside many of their compounds, so one that has been made can seem unstable, most of all where that element is among its competing phases.", "In our tests r²SCAN made most magnetic metals' net moments too large, a few by over half. A weak moment can be several times too large, and even a large one may not be real."], "caution": "Some of these results are doubtful; see the notes after them.", "values": {"magnetic_order": "ferromagnetic", "kind_of_order_is_decided_in_this_method": true, "net_moment_μB_per_formula_unit": 9.53, "magnetisation_T": 1.86, "site_moments_μB": {"Fe1": 2.75, "Fe2": 2.82, "Fe3": 2.6, "Fe4": 2.92, "Fe5": 2.65, "Fe6": 2.87, "Co1": 1.92, "Co2": 1.59, "Ga1": -0.09, "Ga2": -0.08}, "spin_polarisation_at_fermi_level_percent": -26, "list_of_orders": [{"order": "parallel spins", "energy_meV_per_magnetic_atom": 0}, {"order": "spins opposed in none of the Co1–Fe5 pairs at 2.37 Å, none of the Fe2–Fe3 pairs at 2.40 Å, none of the Co1–Fe2 pairs at 2.43 Å, none of the Fe3–Fe6 pairs at 2.46 Å and all of the Co2–Fe1 pairs at 2.48 Å", "energy_meV_per_magnetic_atom": 63}, {"order": "spins opposed in all of the Co1–Fe5 pairs at 2.37 Å, none of the Fe2–Fe3 pairs at 2.40 Å, none of the Co1–Fe2 pairs at 2.43 Å, none of the Fe3–Fe6 pairs at 2.46 Å and none of the Co2–Fe1 pairs at 2.48 Å", "energy_meV_per_magnetic_atom": 106}]}, "structure": {"cell": {"a": 11.75, "b": 4.123, "c": 5.017, "beta": 100.32}, "sites": [["Fe", "2a", 0, 0, 0], ["Fe", "2a", 0.0096, 0, 0.5051], ["Fe", "2a", 0.2008, 0, 0.3994], ["Fe", "2a", 0.2046, 0, 0.9035], ["Fe", "2a", 0.4072, 0, 0.7891], ["Fe", "2a", 0.6092, 0, 0.1962], ["Co", "2a", 0.5982, 0, 0.6956], ["Co", "2a", 0.8002, 0, 0.0941], ["Ga", "2a", 0.4038, 0, 0.2786], ["Ga", "2a", 0.7993, 0, 0.6061]], "relaxed_in": "r²SCAN", "starting_structure": "a calculated one from the Alexandria database"}, "ground_state": {"method": "r²SCAN", "program": "dft", "energy_above_hull_meV_per_atom": 57}, "notes_on_the_results": {"notes": ["By their coarse meshes of k-points, the list's energies can be several meV off.", "The polarisation is averaged over about 0.1 eV, and is negative since it favours the minority spin.", "This is the lowest state found from 48 collinear starts. The list's distances and energies, per Fe or Co atom, are from rougher runs with fewer k-points, on the structure relaxed from parallel spins. With the two compared states relaxed and with the full k-points, the best other state lies 57 meV per Fe or Co atom higher. The list leaves out further states, from +107 up."]}}